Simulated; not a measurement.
{"formula": "Co3InSn5", "space_group": "P6/mmm", "property": "electric field gradients and quadrupole couplings", "method": {"name": "r²SCAN", "program": "dft", "known_error": "In our tests on 74 crystals, none a known magnet or with a U, 83 quadrupole couplings lay typically 10% from the measured ones, but small ones can be far off, and in four salts with nearly degenerate d orbitals Fe's Mössbauer splittings were mostly 1.6 to 3 times too large."}, "notes": ["The gradients are for atoms at rest. Vzz is the tensor's principal value of largest size. A coupling is the size of eQVzz/h, for the isotope's tabulated quadrupole moment Q (Stone, IAEA, INDC(NDS)-0833, 2021). A site's number counts its element's sites in the structure's order.", "Spin–orbit coupling is left out, which can move the gradients at and beside In and Sn. In our tests it moved some heavy elements' by next to nothing, and Bi's in Bi₂Se₃ by over half.", "The remaining notes are on the crystal's structure and ground state.", "r²SCAN puts the magnetic metals Cr, Fe and Co too low in energy beside many of their compounds, so one that has been made can seem unstable, most of all where that element is among its competing phases. r²SCAN puts grey tin, the reference for Sn, about 0.1 eV per atom too far below white tin, the metal (against the real difference in Mehl et al., arXiv:2010.07168). So a metal's formation energy can be about 0.1 eV too high for each Sn atom, as our fit to measured intermetallics also finds, with a wide scatter. That changes its energy above the hull only where elemental Sn is a competing phase.", "r²SCAN can give a metal moments that are too large, or that the real one lacks, and can choose the wrong order."], "caution": "Some of these results are doubtful; see the notes after them.", "values": {"sites": {"Co": {"Vzz_1e21_V_per_m2": -2.77, "asymmetry": 0.57, "isotope": "59Co", "quadrupole_coupling_size_MHz": 28.1, "highest_NQR_line_MHz": 5.82}, "In": {"Vzz_1e21_V_per_m2": 1.41, "asymmetry": 0.63, "Vzz_axis": "at right angles to c", "isotope": "115In", "quadrupole_coupling_size_MHz": 26.4, "highest_NQR_line_MHz": 4.25}, "Sn1": {"Vzz_1e21_V_per_m2": 42.1, "asymmetry": 0.03}, "Sn2": {"Vzz_1e21_V_per_m2": -12.1, "asymmetry": 0.17}}}, "structure": {"cell": {"a": 5.244, "c": 7.778}, "sites": [["Co", "3f", 0.5, 0, 0], ["In", "1b", 0, 0, 0.5], ["Sn", "1a", 0, 0, 0], ["Sn", "4h", "1/3", "2/3", 0.282]], "relaxed_in": "r²SCAN", "starting_structure": "a calculated one from the Open Quantum Materials Database"}, "ground_state": {"method": "r²SCAN", "program": "dft", "energy_above_hull_meV_per_atom": 147, "magnetic_order": "ferrimagnetic"}, "notes_on_the_results": {"notes": ["By Löwdin's projections, In's p orbital along the axis of Vzz holds 0.47 electrons, and the two across it 0.49 each on average. These counts move charge from anions to cations, so they compare only between sites with like neighbours, and to about 0.03 electron. In our tests an imbalance of under 0.2 electron followed the gradient poorly.", "At Co, Sn1 and Sn2, a coarser mesh of k-points may change the gradient by up to a quarter, or by 0.04 × 10²¹ V/m² where it is small.", "The gradients are those of the magnetic state, whose order, uneven filling of the orbitals or slight distortion can give a site a gradient or an asymmetry that the structure's symmetry forbids. Where it makes a site's atoms differ, the largest is given. Vzz runs from −2.77 to +2.62 at Co. An NQR line leaves out the hyperfine field of that order, which would split it.", "The remaining notes are on the crystal's structure and ground state.", "In its magnetic order, a distortion strains the crystal by up to 2.0% and shifts atoms by up to 0.03 Å, which is averaged out in the structure that is given."]}, "run_times": {"this_property": ["r²SCAN single point with electric field gradients, 2 runs (9 atoms, spin-polarised): 90 s (2,304 k-points) and 2.7 min (1,120 k-points) on 16 vCPUs.", "r²SCAN single point (9 atoms, 600 k-points, spin-polarised): 34 s on 16 vCPUs (AMD EPYC).", "Together these used 77 vCPU-minutes."]}}